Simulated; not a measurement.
{"formula": "Zn2CrSbO6", "space_group": "P2_1/m", "property": "refractive index and optical absorption", "method": {"name": "r²SCAN+U by independent particles, moved to HSE06's gap, without excitons, local fields, phonons or spin–orbit coupling", "program": "dft", "known_error": "We have no test on magnets, and in our tests on 54 other crystals with direct gaps over 1.2 eV, it missed the refractive index measured below the gap by 3% on average."}, "notes": ["In a magnet one shift for all transitions is crude, and those within an ion's own shell, which colour many such crystals, are missing. If p, d or f levels of Sb form a band edge, spin–orbit coupling mixes them, which can brighten a weak or forbidden transition, though not one that parity forbids, and can shrink the spread between polarisations.", "The onsets share the error of HSE06's gap. In our tests on 44 magnetic insulators of 3d metals, HSE06 missed the measured gap, mostly an edge of absorption, by 0.7 eV on average, and was usually too wide.", "The remaining notes are on the crystal's structure and ground state.", "In our tests on oxides, the gap in r²SCAN with a U missed measured ones by 0.5 eV on average, and was about as often too wide as too narrow.", "r²SCAN+U can choose the wrong magnetic order, or give one to a crystal that really has none."], "caution": "The crystal's structure or ground state is in some doubt; see the notes after the results.", "structure": {"cell": {"a": 5.16, "b": 7.596, "c": 5.227, "beta": 90.01}, "sites": [["Zn", "2e", 0.0116, 0.25, 0.4462], ["Zn", "2e", 0.518, 0.25, 0.9798], ["Cr", "2a", 0, 0, 0], ["Sb", "2d", 0.5, 0, 0.5], ["O", "2e", 0.6293, 0.25, 0.5761], ["O", "2e", 0.8866, 0.25, 0.0773], ["O", "4f", 0.1792, 0.0665, 0.6765], ["O", "4f", 0.3284, 0.0666, 0.1811]], "relaxed_in": "r²SCAN+U (U = 1 eV on Cr)", "starting_structure": "a calculated one from the Alexandria database"}, "values": {"refractive_index_at_long_wavelengths": 2.07, "electronic_permittivity": 4.29, "refractive_index_at_589_nm": 2.12, "refractive_index_at_589_nm_by_polarisation": {"at 30° from a": 2.11, "along b": 2.12, "at 30° from c": 2.13}, "birefringence_at_long_wavelengths": 0.017, "birefringence_at_589_nm": 0.021, "abbe_number": 30, "onset_of_direct_absorption_at_1_per_μm_eV": 4.0, "onset_above_band_gap_eV": 0.82, "onset_of_direct_absorption_at_10_per_μm_eV": 4.6, "direct_absorption_at_589_nm_per_μm": 0, "efficiency_of_an_ideal_solar_cell_0.5_μm_thick_by_direct_absorption_percent": 0.1}, "ground_state": {"method": "r²SCAN+U", "program": "dft", "energy_above_hull_meV_per_atom": 93, "magnetic_order": "ferromagnetic", "kind_of_order_is_decided_in_this_method": false}, "notes_on_the_results": {"notes": ["Every transition is moved up by 1.26 eV, which makes the least direct gap 3.28 eV, as in HSE06. The band gap in HSE06 is 3.18 eV, and without phonons nothing is absorbed between the two.", "The transition across r²SCAN+U's least direct gap, at Γ, is forbidden or nearly so: its Kane energy 2|p|²/m is under 0.01 eV. The first transition at that point whose mean Kane energy is 1 eV or more lies 1.12 eV higher.", "Direct absorption that is under 1 per μm, but can still matter in a thick piece, begins at the least direct gap of 3.28 eV.", "Some polarisation reaches 1 per μm at 3.95 eV, and at 4.11 eV all of them do, a spread of 0.16 eV. The first polarisation lies at 42° from c and the last along b, 90° apart.", "Up to 10 eV, the mean ε₂, smoothed by 0.1 eV, has a peak of 4.8 at 6.9 eV.", "Sunlight (AM1.5G) offers 1.1 mA/cm² above the band gap of 3.18 eV, of which a film 500 nm thick on a mirror, with no reflection at its front, absorbs 0.1 by direct transitions. With only the radiative loss of a perfect absorber with that gap, a film's efficiency would be 0.1%.", "The remaining notes are on the crystal's structure and ground state.", "The magnetic order is undecided, since the lowest states are too close to rank with confidence.", "The gap depends on the order: in r²SCAN+U and on the same k-points, another state, with opposed spins and no net moment, has a gap that is 0.08 eV wider."]}, "run_times": {"this_property": ["HSE06 single point with band energies (20 atoms, 32 k-points, bands at 1 k-point, spin-polarised): 30 s on 16 vCPUs (AMD EPYC).", "r²SCAN+U single point with independent-particle optics (20 atoms, 192 k-points, 152 bands, k·p interpolation between the k-points, spin-polarised): 76 s on 16 vCPUs (AMD EPYC).", "r²SCAN+U single point with independent-particle optics (20 atoms, 192 k-points, 1 k-point for the optics, 37 empty bands, spin-polarised): 50 s on 16 vCPUs (AMD EPYC).", "Together these used 42 vCPU-minutes."]}}